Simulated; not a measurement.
{"formula": "La2NiAuN", "space_group": "P4/mmm", "property": "orbital make-up of the electronic states", "method": {"name": "r²SCAN, with Löwdin's projections of the states", "program": "our DFT code", "known_error": "In our tests on 61 crystals, our DFT code and VASP agreed within 0.05 eV on a centre and 1 point on a share nine times in ten, but another choice of orbitals often changes a share by 10 to 60% of itself, and typically moves a centre by 0.1 eV, or by 0.3 for an early metal's d and 0.7 for a metal's p."}, "notes": ["Our DFT code projects the states on free atoms' orbitals, made orthogonal by Löwdin's method, and our own script averages over energy, so counts and shares are approximate.", "A shell's centre is the mean energy of the middle 80% of its filled states, over all its element's atoms, and its marks are the means around their 10% and 90% points. Its count includes its share of the bonds, so a formally empty shell has one too.", "What a shell has below the lowest energy that is counted, as in the 2s bands of N, O and F, is left out, so its count can be short.", "Energies are from the Fermi level, and states are counted down to −12 eV. A shell may have gaps between its marks, so its centre is a mean and needn't be a level. Weight in a distant band can pull a mark far out, and the centre too.", "Densities of states are of both spins, and are converged to about 5%, except beside narrow peaks and in dips. Those at the Fermi level are averaged over about 0.1 eV, so beside a steep edge they take in its tail.", "The rest of the states lies in shells that aren't named, such as most elements' outer s, or in no orbital, as between the atoms. Most metals' empty p shells aren't projected on, so their neighbours' counts and shares take in part of that weight.", "The d shell of La is wide enough to take in part of the neighbours' states, so its weight in the filled states and at the Fermi level can be too high.", "The f shell of La is empty in the free atom, so its count is mixed in from other states, and its weight in the filled states and at the Fermi level depends much on the projection.", "These states are calculated without spin–orbit coupling, which would split Au 5d."], "caution": "The crystal's structure or ground state is in some doubt; see the notes after the results.", "values": {"filled_shells": {"La 5d": {"electrons_per_atom": 2.0, "centre_eV": -2.61, "lower_mark_eV": -5.3, "upper_mark_eV": -0.3}, "La 4f": {"electrons_per_atom": 0.2, "centre_eV": -2.25, "lower_mark_eV": -5.1, "upper_mark_eV": -0.2}, "Ni 3d": {"electrons_per_atom": 8.6, "centre_eV": -2.11, "lower_mark_eV": -4.2, "upper_mark_eV": -0.9}, "Au 5d": {"electrons_per_atom": 9.5, "centre_eV": -5.09, "lower_mark_eV": -5.4, "upper_mark_eV": -4.6}, "N 2p": {"electrons_per_atom": 4.1, "centre_eV": -4.1, "lower_mark_eV": -6.0, "upper_mark_eV": -1.4}}, "states_at_the_fermi_level_per_eV_per_atom": 0.77, "mean_states_per_eV_per_atom_in_ranges_from_the_fermi_level": {"−1.5 to 0 eV": 0.59, "−0.3 to 0 eV": 0.76, "0 to 0.3 eV": 0.82, "0 to 1.5 eV": 0.77}, "shares_at_the_fermi_level_percent": {"La 5d": 41, "Ni 3d": 26, "N 2p": 7, "La 4f": 6, "Au 5d": 2, "the rest": 18}, "states_at_the_fermi_level_per_eV_per_atom_of_its_element": {"La 5d": 0.79, "La 4f": 0.12, "Ni 3d": 0.98, "Au 5d": 0.074, "N 2p": 0.26}}, "structure": {"cell": {"a": 5.249, "c": 3.709}, "sites": [["La", "2e", 0, 0.5, 0.5], ["Ni", "1a", 0, 0, 0], ["Au", "1c", 0.5, 0.5, 0], ["N", "1b", 0, 0, 0.5]], "relaxed_in": "r²SCAN", "starting_structure": "a calculated one from the Alexandria database"}, "ground_state": {"method": "r²SCAN", "program": "our DFT code", "energy_above_hull_meV_per_atom": 108, "magnetic_order": "ferromagnetic"}, "notes_on_the_results": {"notes": ["Within 1.5 eV of the Fermi level the density of states, per eV and atom and averaged over about 0.1 eV, is highest (0.86) at the upper end of that range. Within 1.5 eV of the Fermi level it is lowest (0.49) at −1.00 eV.", "The remaining notes are on the crystal's structure and ground state.", "DFT often gives a metal weak moments that the real one lacks, so this one's may not be real."]}, "run_times": {"this_property": ["Our DFT code, r²SCAN single point with density of states, 2 runs (5 atoms, 3,042-point k-mesh for the density of states, spin-polarised): 11 s (490 k-points) and 36 s (1,500 k-points) on 16 vCPUs."]}}